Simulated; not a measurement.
{"formula": "Sn4As3", "space_group": "R-3m", "property": "the optical frequencies, with the atoms that move in each", "method": {"name": "lattice dynamics at Γ, starting from the crystal as relaxed in r²SCAN+D3", "program": "our DFT code", "run_in": "r²SCAN+D3", "as_run": ["Our DFT code calculated the vibrations at Γ by perturbation theory in r²SCAN+D3, for the relaxed crystal."], "in_general": "The harmonic frequencies at the zone centre of the primitive cell are calculated in the ground state's own method and magnetic order, for a metal or an insulator. They leave out the longitudinal shift, anharmonicity and the rest of the zone, so they can't show that a crystal is stable. Against 15 or more crystals' measurements, r²SCAN's and HSE06's highest frequency was typically 2 or 3% off, more if soft. Our DFT code gives the force constants, or VASP the forces on displaced atoms, from which our own scripts take them. The scripts impose the crystal's symmetry and the acoustic sum rule, and find the modes."}, "notes": ["Our DFT code calculated the vibrations at Γ by perturbation theory in r²SCAN+D3, for the relaxed crystal."], "values": {"lowest_optical_vibration_at_Γ_in_cm⁻¹": 47, "highest_vibration_at_Γ_without_the_longitudinal_shift_in_cm⁻¹": 173}, "structure": {"cell": {"a": 4.086, "c": 36.047}, "sites": [["Sn", "6c", 0, 0, 0.1357], ["Sn", "6c", 0, 0, 0.289], ["As", "3a", 0, 0, 0], ["As", "6c", 0, 0, 0.4297]], "relaxed_in": "r²SCAN+D3", "starting_structure": "a calculated one from the Materials Project"}, "notes_on_the_results": {"notes": ["Optical vibrations at Γ in cm⁻¹, each with the element that has the largest share of its kinetic energy: 47 (×2, 79% Sn), 57 (×2, 75% Sn), 75 (71% Sn), 86 (64% Sn), 86 (×2, 92% Sn), 116 (×2, 74% As), 118 (73% As), 138 (80% Sn), 144 (×2, 67% As), 159 (×2, 73% As), 163 (56% Sn), 173 (66% As).", "Each element's frequency in cm⁻¹, if one of its atoms moved in every primitive cell, all in step, with the other atoms held, as a root mean square over sites and directions: Sn 96 and As 124. The root mean square of all the frequencies at Γ, with the three acoustic ones as zero, is 109 cm⁻¹."]}, "run_times": {"this_calculation": ["Our DFT code, r²SCAN+D3 DFPT Γ-point phonons with their ground state (7 atoms, 675 k-points): 12 min on 16 vCPUs (AMD EPYC)."]}}